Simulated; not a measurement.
{"formula": "Ni2ZrSn", "space_group": "Fm-3m", "property": "pair of antisites", "of": {"defect": "Ni and Sn on each other's sites", "charge": 0}, "method": {"name": "r²SCAN supercell, relaxed in a fixed cell", "program": "dft", "known_error": "It wasn't checked against measurement; in our tests larger cells changed it by up to 0.52 eV, and may change it by more where the two atoms aren't neighbours or leave their sites."}, "notes": ["Two nearby atoms of unlike elements, from among Ni, Sn and Zr, were exchanged in a supercell of 64 atoms that repeats every 10.8 Å, and all atoms were relaxed in the fixed cell.", "The values leave out spin–orbit coupling.", "The remaining notes are on the crystal's structure and ground state.", "A real form can lie above another if it is made at high pressure or temperature. DFT can also misrank two forms, as r²SCAN puts rutile above anatase, and hcp Co above bcc."], "structure": {"cell": {"a": 6.264}, "sites": [["Ni", "8c", 0.25, 0.25, 0.25], ["Zr", "4a", 0, 0, 0], ["Sn", "4b", 0.5, 0.5, 0.5]], "relaxed_in": "r²SCAN", "starting_structure": "a measured one from the Crystallography Open Database"}, "values": {"energy_to_exchange_two_nearby_atoms_eV": 2.69}, "ground_state": {"method": "r²SCAN", "program": "dft", "energy_above_hull_meV_per_atom": 76, "magnetic_order": "none"}, "notes_on_the_results": {"notes": ["The cheapest pair that stays exchanged is Ni–Sn (2.71 Å), whose exchange takes 2.69 eV.", "The mean distance to the atoms that were nearest to each site goes from 2.71 to 2.98 Å with Sn on Ni's site (4 Zr, 3 Sn and 1 Ni, which end at 2.42 to 3.42 Å) and from 2.71 to 2.62 Å with Ni on Sn's site (1 Sn and 7 Ni, which end at 2.42 to 2.76 Å). Those atoms are each site's nearest before the swap, and needn't be so afterwards. The distances that shorten by 0.4 Å or more, to under 3.6 Å, are 3 Ni–Zr from 3.13 to 2.68 Å, 3 Ni–Sn from 3.13 to 2.54 Å and 3 Ni–Sn from 4.43 to 3.60 Å. In all, 1 Sn and 1 Ni move by 0.7 to 1.0 Å.", "One Ni lies 5.2 Å away, about as far as the supercell reaches, yet its bond to one Ni, which is 4.4 Å from the defect, goes from 3.13 to 3.25 Å. So the distortion may be that of the defect and its copies together, and a lone one's may differ. A learned potential (PET-OMat) gave DFT its first guesses, and found no other low minimum by pushing the atoms around this pair, leaving aside any in which it goes back. Also relaxed: Sn–Zr (3.13 Å), 0.41 eV higher; Ni–Zr (5.19 Å), 1.38 eV higher. Part of that comparison is only on the relaxation's coarser k-points. Ni–Zr (2.71 Å) doesn't count, since on relaxing one of the two atoms goes back to its own site.", "The remaining notes are on the crystal's structure and ground state.", "Another structure of this formula, one from Alexandria in space group P6_3/mmc, lies 31 meV per atom below the crystal."]}, "run_times": {"this_property": ["The learned potential PET-OMat, relaxations of a supercell with an antisite pair, 2 runs (64 atoms): 23 s (3 defect positions) and 26 s (1 defect position) on 16 vCPUs (AMD EPYC).", "r²SCAN relaxation in a fixed cell, 6 runs (64 atoms, 3×3×3 k-mesh): from 44 s to 3.2 min (both of those: 4 steps) on 16 vCPUs, summing to 10 min.", "r²SCAN single point, 10 runs (64 atoms): from 44 s (3×3×3 k-mesh, spin-polarised) to 9.0 min (6×6×6 k-mesh) on 16 vCPUs, summing to 25 min.", "r²SCAN single point, 2 runs (4 atoms): 6 s (432 k-points) and 12 s (3,456 k-points) on 4 vCPUs (Intel Xeon).", "Together these used 9.6 vCPU-hours.", "Its runs, timed or not, include those on the perfect crystal."]}}